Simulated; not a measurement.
{"formula": "Rb3Tl2I5", "space_group": "C2/m", "property": "point defect", "of": {"defect": "Rb on Tl's site"}, "method": {"name": "HSE06 supercell at one k-point, with the atoms held where r²SCAN+rVV10 left them after a search in PBEsol, and corrected for its size", "program": "VASP 6.6.1, with our DFT code for the band gap and the permittivities, and pydefect 0.10.1 for the correction"}, "notes": ["Charges from +2 to −2 were calculated, in a supercell of 50 atoms whose images lie 12.4 Å apart. There, at one mean-value k-point, away from Γ, VASP relaxed 16 defect structures with PBEsol, and then, with r²SCAN+rVV10, the best at each charge that the defect held. A relaxation stops, often at its first step in the second functional, once it is predicted to gain under 4 meV more in the first or 8 meV in the second, and that gain is counted. One that runs out of steps may have up to 50 meV left. The size correction (after Kumagai and Oba) uses a static permittivity of 6.9 to 8.9 by axis.", "An electron that might trap itself beside it wasn't sought.", "The remaining notes are on the crystal's structure and ground state.", "Without spin–orbit coupling, the gap in r²SCAN+rVV10 of a halide of Tl or Pb is typically about 10% too narrow.", "With spin–orbit coupling a gap in r²SCAN+rVV10 is usually too narrow, so it needn't be nearer the real one than the gap without."], "caution": "Some of these results are doubtful; see the notes after them.", "structure": {"cell": {"a": 16.777, "b": 5.072, "c": 12.377, "beta": 119.38}, "sites": [["Rb", "2a", 0, 0, 0], ["Rb", "4i", 0.2038, 0, 0.7958], ["Tl", "4i", 0.4021, 0, 0.5961], ["I", "2c", 0, 0, 0.5], ["I", "4i", 0.1962, 0, 0.3111], ["I", "4i", 0.402, 0, 0.1075]], "relaxed_in": "r²SCAN+rVV10", "starting_structure": "a calculated one from the Alexandria database"}, "values": {"stable_charges": null, "transition_levels": null}, "ground_state": {"method": "r²SCAN+rVV10", "program": "our DFT code", "energy_above_hull_meV_per_atom": 13, "magnetic_order": "none"}, "notes_on_the_results": {"notes": ["VASP then ran HSE06 on two of the defect's structures and on the perfect cell, with the atoms held. Those are the states that were stable in r²SCAN or might become so, and the hybrid hasn't tested any other charge. The valence-band top is the perfect cell's highest level, moved by r²SCAN's step from its k-point to the true top, and the gap of 3.8 eV is HSE06's by our DFT code. These values leave out spin–orbit coupling, which narrows the ground state's gap by 0.44 eV.", "Its levels in HSE06 aren't settled, since the study in r²SCAN, with self-interaction taken out, traps a hole on it, and the hybrid binds it less than that study does, and by under 0.6 eV if at all, on a structure from that study.", "Counting from the valence-band top, the study from r²SCAN+rVV10's energies, in the same gap, has (+1/0) at 0.45 eV. That study's energy at a charge of +1 isn't plain r²SCAN's, whose self-interaction tends to spread a carrier. The trapped hole's energy is taken from its orbital, as calculated in the same structure without that carrier. Not all of that study's levels are settled.", "These further numbers aren't settled. By HSE06's own states, at +1 and 0, (+1/0) lies 0.08 eV above the valence-band top. The energy of so spread a hole depends on the cell. At its one k-point, the perfect crystal's highest filled level lies 0.02 eV below the valence-band top, and the hole gains up to 0.06 eV by exchange with itself."], "on_the_method": {"known_error": "This sort of defect wasn't checked systematically, but donors' levels deeper than 0.1 eV were 0.3 eV from measured ones on average, and anion vacancies' 0.5 eV."}}, "run_times": {"this_property": ["Our DFT code, r²SCAN single point, 2 runs (10 atoms): 10 s (20 k-points) and 22 s (108 k-points) on 4 vCPUs (Intel Xeon).", "Our DFT code, r²SCAN single point with band energies (10 atoms, 20 k-points, bands at 62 k-points): 12 s on 16 vCPUs (Intel Xeon).", "Our DFT code, r²SCAN single point with band energies, 2 runs (10 atoms): 16 s (54 k-points, bands at 4 k-points) and 44 s (20 k-points, bands at 44 k-points) on 4 vCPUs (Intel Xeon).", "Our DFT code, HSE06 single point with band energies (10 atoms, 16 k-points, bands at 4 k-points): 77 s on 16 vCPUs (AMD EPYC).", "Our DFT code, r²SCAN DFPT Γ-point phonons, permittivity and Born charges with their ground state (10 atoms, 20 k-points, further k-points of its own for the field's response): 71 s on 16 vCPUs (Intel Xeon).", "pydefect, finite-size charge corrections, 20 runs: 1 to 5 s each on 4 vCPUs, summing to 54 s.", "Its runs, timed or not, include those on the perfect crystal, and the semilocal search for the defect's structures."]}}